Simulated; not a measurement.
{"formula": "Ca2AgSi3", "space_group": "Fmmm", "property": "Bader charges", "method": {"name": "r²SCAN, with Bader's analysis of the density", "program": "our DFT code", "known_error": "In our tests on over 100 crystals, our DFT code's and VASP's mean charges of an element differed by 0.01 e in the median, and by about 0.3 e at most, in perchlorates, where our DFT code's match a calculation with all the electrons."}, "notes": ["Sites are numbered by element in the order of the structure's list, and are given only where an element's atoms differ by 0.05 e or more.", "A Bader charge is not an oxidation state: in a salt it's usually smaller, and in an alloy it also counts how the atoms share the space.", "Our own script averages the atoms' charges, and gives any maximum of the density on a bond between two like atoms of a non-metal or metalloid to those atoms.", "Electrons between the atoms, as in an electride, count as an atom's unless the density has a maximum there."], "values": {"mean_charges_e": {"Ca": 1.42, "Ag": -0.8, "Si": -0.68}, "charges_of_unlike_sites_e": {"Si1": -0.71, "Si2": -0.66}, "mean_basin_volumes_Å3": {"Ca": 14.3, "Ag": 25.9, "Si": 24.8}}, "structure": {"cell": {"a": 8.295, "b": 8.657, "c": 14.352}, "sites": [["Ca", "8f", 0.25, 0.25, 0.25], ["Ca", "8h", 0, 0.2473, 0], ["Ag", "8i", 0, 0, 0.3334], ["Si", "8i", 0, 0, 0.162], ["Si", "16n", 0.244, 0, 0.0809]], "relaxed_in": "r²SCAN", "starting_structure": "a measured one from the Crystallography Open Database"}, "ground_state": {"method": "r²SCAN", "program": "our DFT code", "energy_above_hull_meV_per_atom": 0, "magnetic_order": "none"}, "run_times": {"this_property": ["Our DFT code, r²SCAN single point with Bader charges (12 atoms, 360 k-points): 8 s on 16 vCPUs (AMD EPYC)."]}}